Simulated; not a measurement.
{"film": "amorphous In–Ga–Zn oxide (In:Ga:Zn = 1:4:1)", "defect": "an oxygen vacancy", "method": "Plane-wave PAW DFT in VASP 6.6.1, with the potentials In_d, Ga_d_GW, Zn, O and H, at 450 eV, in a periodic amorphous cell of about 72 metal atoms, made self-consistent at the one k-point (¼, ¼, ¼). Each run begins with a rough one in PBEsol, which in a charged cell gives a BRMIX warning, as it starts from neutral atoms. Every run is a single point at a structure that r²SCAN relaxed in our DFT code, in a cell that a learned potential had quenched. A defect's structure is a minimum from a search about one site. It needn't be the lowest there, nor its charge the stable one. The cell has one defect for about 100 O, and a uniform background cancels any charge. Its O are matched to the perfect film's by the least movement, which also names any vacant site, and a distance from the defect is from the nearest of that site and its H. The O K edge is the absorption of X-rays by one O's 1s electron, in the dipole approximation, as the mean of three polarisations. The cell is made self-consistent, without spin, with a whole 1s electron or half of one taken from that O and from the cell, in the meta-GGA r²SCAN or LAK. With that density held, the empty levels are found at four special k-points. A line's energy is its level, plus the cost in total energy of the whole hole in the same functional, plus one constant for each method, which puts crystalline ZnO's highest peak at 537.6 eV, the median of seven published spectra, which span 1.1 eV. Lines are Gaussians, 1 eV wide at half height, and there are no vibrations or excitations of a second electron. Everything is for 528 to 548 eV. The edge is where the cross-section first reaches 0.25 Mb, the mean energy is weighted by it, and a peak is a maximum that stands out by 3% of the highest. An initial-state shift is the depth of r²SCAN's 1s level with no hole, less the mean in the perfect cell. For that, the levels of the half of the atoms that lie furthest from the defect are aligned with the perfect cell's. The O is the hydroxyl's, or at a vacancy the one within 4 Å whose level the vacancy changes most, up or down. It's compared with the O at the same site of the perfect film. A film's spectrum would be the mean over all its O. The initial-state shifts aren't corrected for the charged defect's periodic images or background. In, Ga and Zn count as bonded to O within 2.65, 2.35 and 2.5 Å, and to H within 2.45, 2.2 and 2.25, and H to O within 1.3.", "film's_making": "The film is modelled by 8 cubic, periodic and stoichiometric cells of 174 atoms, with no surface and no hydrogen of their own. A learned potential cooled each from a melt, at 10 K/ps from 1,900 to 700 K, at no pressure. r²SCAN relaxed the cells to zero pressure, though a cube keeps a shear stress of about 1 GPa, and aged them: it put a vacancy (neutral, and +2) or a proton at each O, or a hydride beside each metal atom, relaxed, undid that and relaxed again, and kept any form that was over 0.04 eV lower with no O–O or metal–metal bond. A wider search can still find lower ones. A sputtered or ALD film isn't made so, and its structure may differ.", "known_errors": "At three sites in r²SCAN with a whole hole, a 3×3×3 mesh in place of the four k-points changed the cross-section by 1% on average, and moved the edge and peaks by at most 0.1 eV, though a faint peak can come or go. No larger cell was tried, and no second code has repeated a spectrum.", "lab_check": "Six measured peaks of crystalline β-Ga₂O₃, In₂O₃ and Mg(OH)₂ were compared with our nearest ones. On the scale that we had fixed beforehand, from the highest peaks of ZnO and MgO, r²SCAN's with a whole hole were 1.0 eV off on average, or 30% of the peaks' spacing, which misses our bar of 15%. That matched different peaks of MgO, so after seeing the spectra we set the scale here on ZnO alone. On it the miss is 0.5 eV (15%) with a whole hole in either functional, which is no fresh test. Half a hole does as well on the oxides, but gives no separate first peak in the hydroxide. The heights weren't checked, and we found no measured spectrum of a film like these or of a defect.", "series": "O K edges: oxygen vacancies in amorphous In–Ga–Zn oxide (In:Ga:Zn = 1:4:1)", "cell": {"name": "cell 3, site 134", "atoms_with_no_defect": "In12 Ga48 Zn12 O102", "side_Å": 12.95, "film's_density_g/cm³": 5.53}, "charge": "+2", "metals_about_the_vacant_site_in_the_perfect_film": "InGaZn", "atoms_within_4_Å_of_the_defect_or_described_below,_by_their_numbers_in_this_cell,_xyz_in_Å": "the vacant site: 0.00 0.00 0.00; O 134: -0.87 1.24 -0.85; Ga 22: 0.86 0.88 -1.54; O 147: 2.24 -0.02 -0.52; Zn 64: -1.99 0.95 0.66; In 3: 2.12 -1.11 1.40; O 77: -0.17 -0.09 -2.83; O 142: 1.55 0.81 2.29; O 76: -1.43 -0.16 2.64; Ga 25: -0.16 1.20 2.80; O 96: -2.60 -1.01 -1.28; Zn 63: -1.21 -2.10 1.93; O 132: -0.97 2.45 1.65; O 73: 1.44 2.62 -0.90; Ga 51: -1.95 0.42 -2.41; Zn 62: -0.13 3.37 0.00; O 102: -1.12 -3.18 0.18; O 159: 0.68 -2.26 2.47; Ga 27: -1.73 -2.61 -1.47; Zn 69: 3.06 1.80 0.03; O 123: -0.16 -2.76 -2.46; O 162: 2.34 1.06 -2.93; O 150: -3.79 0.40 0.78", "about_this_form": ["The film doesn't go back once this defect is undone, so its changes include a lasting rearrangement."], "O": "atom 102", "is": "the most changed O within 4 Å", "neighbours_(and_how_many_O_each_metal_has)": "Ga at 1.85 Å (4 O), In at 2.06 Å (4 O), Zn at 2.06 Å (4 O)", "from_the_defect_Å": 3.37, "in_the_perfect_film": "Ga at 1.89 Å (5 O), Zn at 1.96 Å (4 O), In at 2.07 Å (5 O)", "moved_from_there_Å": 0.39, "initial-state_shift_in_r²SCAN_eV": 0.41, "of_which_the_change_from_the_perfect_film_eV": 0.69, "absorption_in_the_perfect_film": {"cross-section_in_Mb_at_every_0.5_eV_from_528_eV": {"r²SCAN, whole hole": "0.00 0.00 0.00 0.00 0.01 0.05 0.14 0.24 0.42 0.57 0.69 0.91 1.07 1.03 0.89 0.74 0.60 0.47 0.45 0.48 0.55 0.59 0.60 0.56 0.49 0.46 0.45 0.45 0.50 0.55 0.55 0.57 0.57 0.49 0.43 0.41 0.38 0.36 0.38 0.43 0.45", "r²SCAN, half a hole": "0.00 0.00 0.00 0.00 0.02 0.06 0.15 0.29 0.44 0.51 0.63 0.84 1.00 1.12 1.09 0.98 0.77 0.61 0.57 0.63 0.66 0.67 0.67 0.63 0.61 0.57 0.54 0.54 0.58 0.61 0.64 0.69 0.65 0.57 0.52 0.48 0.45 0.45 0.49 0.50 0.47", "LAK, whole hole": "0.00 0.00 0.00 0.00 0.01 0.07 0.15 0.25 0.44 0.59 0.73 0.96 1.06 0.98 0.84 0.69 0.55 0.46 0.44 0.47 0.52 0.58 0.59 0.53 0.45 0.42 0.42 0.43 0.49 0.53 0.52 0.56 0.56 0.48 0.42 0.41 0.38 0.36 0.38 0.44 0.45"}, "peaks_in_eV_(and_Mb)": {"r²SCAN, whole hole": "534.1 (1.07), 538.9 (0.60), 543.8 (0.58)", "r²SCAN, half a hole": "534.6 (1.13), 538.7 (0.67), 543.5 (0.69)", "LAK, whole hole": "533.9 (1.06), 538.8 (0.59), 543.8 (0.57)"}, "edge_eV": {"r²SCAN, whole hole": 531.52, "r²SCAN, half a hole": 531.37, "LAK, whole hole": 531.5}, "mean_energy_eV": {"r²SCAN, whole hole": 538.78, "r²SCAN, half a hole": 538.98, "LAK, whole hole": 538.74}}, "absorption_with_the_defect": {"cross-section_in_Mb_at_every_0.5_eV_from_528_eV": {"r²SCAN, whole hole": "0.00 0.00 0.00 0.00 0.00 0.05 0.18 0.27 0.41 0.62 0.72 0.82 1.03 1.07 0.79 0.63 0.67 0.75 0.73 0.63 0.61 0.64 0.59 0.50 0.44 0.42 0.42 0.45 0.49 0.48 0.42 0.42 0.43 0.41 0.39 0.37 0.34 0.33 0.33 0.33 0.35", "r²SCAN, half a hole": "0.00 0.00 0.00 0.00 0.01 0.05 0.15 0.31 0.51 0.58 0.59 0.72 0.96 1.06 0.92 0.81 0.86 0.95 0.91 0.80 0.79 0.78 0.70 0.61 0.57 0.54 0.53 0.58 0.60 0.55 0.54 0.55 0.52 0.49 0.45 0.41 0.38 0.37 0.35 0.36 0.39", "LAK, whole hole": "0.00 0.00 0.00 0.00 0.01 0.07 0.20 0.26 0.48 0.68 0.75 0.87 1.07 0.98 0.68 0.59 0.67 0.75 0.70 0.59 0.59 0.60 0.54 0.46 0.42 0.40 0.41 0.44 0.47 0.46 0.41 0.42 0.42 0.40 0.38 0.34 0.34 0.33 0.33 0.33 0.35"}, "peaks_in_eV_(and_Mb)": {"r²SCAN, whole hole": "534.3 (1.10), 536.7 (0.76), 538.4 (0.64), 542.1 (0.50)", "r²SCAN, half a hole": "534.4 (1.06), 536.6 (0.96), 541.8 (0.60)", "LAK, whole hole": "534.1 (1.09), 536.6 (0.75), 542.1 (0.48)"}, "edge_eV": {"r²SCAN, whole hole": 531.31, "r²SCAN, half a hole": 531.34, "LAK, whole hole": 531.45}, "mean_energy_eV": {"r²SCAN, whole hole": 538.4, "r²SCAN, half a hole": 538.63, "LAK, whole hole": 538.32}}, "change_from_the_perfect_film_eV": {"edge": {"r²SCAN, whole hole": -0.21, "r²SCAN, half a hole": -0.03, "LAK, whole hole": -0.05}, "mean energy": {"r²SCAN, whole hole": -0.38, "r²SCAN, half a hole": -0.35, "LAK, whole hole": -0.42}}, "run_times": ["r²SCAN ground state, with core levels and field gradients, in VASP, 2 runs (173 to 174 atoms): 677 to 761 s each on 16 vCPUs (AMD EPYC, Intel Xeon).", "r²SCAN single point with a core hole, and its absorption at that density, in VASP, 2 runs (173 to 174 atoms): 2,115 to 3,373 s each on 16 vCPUs (AMD EPYC, Intel Xeon).", "r²SCAN single point with half a core hole, and its absorption at that density, in VASP, 2 runs (173 to 174 atoms): 2,517 to 3,084 s each on 16 vCPUs (AMD EPYC, Intel Xeon).", "LAK single point with a core hole, and its absorption at that density, in VASP, 2 runs (173 to 174 atoms): 2,066 to 2,724 s each on 16 vCPUs (AMD EPYC, Intel Xeon).", "LAK ground state, with core levels and field gradients, in VASP, 2 runs (173 to 174 atoms): 909 to 938 s each on 16 vCPUs (AMD EPYC)."]}